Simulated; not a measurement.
{"formula": "Mg4TeSe2S", "space_group": "P-4m2", "property": "second-order optical susceptibility", "method": {"name": "r²SCAN perturbation theory to third order, for the electrons at low frequency with the ions held, on the structure from r²SCAN+rVV10", "program": "The DFT code, with our own scripts for the figures over directions", "known_error": "In our tests on 17 crystals with gaps over 1.5 eV in r²SCAN, a main entry was typically 15% from the one measured with infrared light and at worst 3 times it, in NaNO₂, and small entries were far rougher."}, "notes": ["The response has local fields but no excitons, and keeps r²SCAN's own gap, which is about 2.6 eV on its k-mesh, though a mesh can miss the band edges.", "d is half of χ⁽²⁾, in Voigt's notation with x, y and z along a, b and c. Symmetry, and Kleinman's at low frequency, gives the entries that aren't listed, and all change sign in the inverted crystal.", "A powder's d is Kurtz and Perry's root mean square over orientations, which ignores phase matching. The largest d is a size, without its sign.", "The values leave out spin–orbit coupling.", "The remaining notes are on the crystal's structure and ground state.", "The gap in r²SCAN+rVV10 is typically 20 to 30% too narrow, by our tests."], "structure": {"cell": {"a": 4.259, "c": 11.794}, "sites": [["Mg", "2g", 0, 0.5, 0.1467], ["Mg", "2g", 0, 0.5, 0.6077], ["Te", "1a", 0, 0, 0], ["Se", "2f", 0.5, 0.5, 0.2702], ["S", "1d", 0, 0, 0.5]], "relaxed_in": "r²SCAN+rVV10", "starting_structure": "a calculated one, made by putting other elements into a structure from the Materials Project or the Crystallography Open Database and relaxing it with the learned potential PET-OMat"}, "values": {"powder_d_pm_per_V": 3.29, "largest_d_with_pump_and_harmonic_polarised_alike_pm_per_V": 4.5, "light_polarised_for_that_d": "at θ = 55° from z and φ = 0° from x", "d_pm_per_V": {"d31": 3.89}, "refractive_indices_for_light_polarised": {"across c": 2.093, "along c": 2.094}, "miller_ratio_pm_per_V": 0.085}, "ground_state": {"method": "r²SCAN+rVV10", "program": "dft", "energy_above_hull_meV_per_atom": 48, "magnetic_order": "none"}, "notes_on_the_results": {"notes": ["Miller's ratio is the powder's d over the cube of the mean linear susceptibility. The run bounds its own numerical error at 0.01 pm/V in an entry of d."]}, "run_times": {"this_property": ["r²SCAN DFPT Raman tensors and χ⁽²⁾ with their ground state (8 atoms, 72 k-points, 243-point k-mesh for the density and further k-points of its own for the field's response): 79 s on 16 vCPUs (AMD EPYC)."]}}